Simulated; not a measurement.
{"formula": "Cs4NdPm3Se8", "space_group": "R-3m", "property": "effective masses", "method": {"name": "r²SCAN+rVV10 without spin–orbit coupling or phonons, as the bare bands' conductivity masses, averaged over each edge's carriers at 300 K", "program": "Our DFT code and BoltzTraP2 26.3.1", "known_error": "We have no test with 4f electrons in the core, and in our tests against HSE06 with spin–orbit coupling, r²SCAN's mean masses were 8% off for the electrons of 12 semiconductors and 13% off for the holes of nine, which were mostly too light."}, "notes": ["A carrier's mass is the harmonic mean over directions.", "The distance to the next band is the least at one k-point, among the states within 0.1 eV of the edge.", "Real 4f levels, which are left out, can lie within the gap, and then take the place of a band edge.", "Spin–orbit coupling splits a degenerate valence top, and can make the holes' density-of-states mass lighter.", "The calculated cell is nearly 4 copies of a smaller one. That folds the bands, so the next band can be the same one, brought from another wavevector.", "The remaining notes are on the crystal's structure and ground state.", "Nd and Pm are calculated as trivalent, with their 4f electrons held in the core, so those moments and levels are left out. Their PAW files are pslibrary's, regenerated with an added f projector that was set by agreement with VASP.", "The gap in r²SCAN+rVV10 is usually too narrow, but the 4f levels that are left out, above all Pr's and Tb's, can really lie inside a wide gap, and make the real one narrower still."], "structure": {"cell": {"a": 8.652, "c": 25.011}, "sites": [["Cs", "3a", 0, 0, 0], ["Cs", "9e", 0.5, 0, 0], ["Nd", "3b", 0, 0, 0.5], ["Pm", "9d", 0.5, 0, 0.5], ["Se", "6c", 0, 0, 0.2303], ["Se", "18h", 0.1659, 0.8341, 0.1028]], "relaxed_in": "r²SCAN+rVV10", "starting_structure": "a calculated one from the Alexandria database"}, "values": {"electron_mass_mₑ": 0.49, "electron_masses_by_direction_mₑ": {"in the ab plane": 0.45, "along c": 0.61}, "electron_density_of_states_mass_mₑ": 1.2, "effective_density_of_conduction_states_at_300_K_per_cm3": 3.2e+19, "distance_to_the_next_conduction_band_eV": 0.0, "hole_mass_mₑ": 0.76, "hole_masses_by_direction_mₑ": {"in the ab plane": 0.55, "along c": 3.4}, "hole_density_of_states_mass_mₑ": 1.5, "effective_density_of_valence_states_at_300_K_per_cm3": 4.7e+19, "distance_to_the_next_valence_band_eV": 0.0}, "ground_state": {"method": "r²SCAN+rVV10", "program": "our DFT code", "energy_above_hull_meV_per_atom": 1, "magnetic_order_without_4f_moments": "none"}, "notes_on_the_results": {"notes": ["Three bands meet at the conduction bottom, to within 5 meV.", "Two bands meet at the valence top, to within 5 meV."]}, "run_times": {"this_property": ["Our DFT code, r²SCAN+rVV10 single point with band energies, 6 runs (16 atoms, 25 k-points): from 7 s (bands at 17 k-points) to 35 s (bands at 320 k-points) on 16 vCPUs (AMD EPYC), summing to 2.1 min.", "BoltzTraP2, band interpolation and Boltzmann transport (16 atoms, 7 bands, 590 irreducible k-points): 8 s on 4 vCPUs (Intel Xeon).", "Together these used 34 vCPU-minutes."]}}